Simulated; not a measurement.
{"formula": "C18H14O", "space_group": "P-1", "property": "orbital make-up of the electronic states", "method": {"name": "r²SCAN+rVV10, with Löwdin's projections of the states", "program": "our DFT code", "known_error": "In our tests on 61 crystals, our DFT code and VASP agreed within 0.05 eV on a centre and 1 point on a share nine times in ten, but another choice of orbitals often changes a share by 10 to 60% of itself, and typically moves a centre by 0.1 eV, or by 0.3 for an early metal's d and 0.7 for a metal's p."}, "notes": ["Our DFT code projects the states on free atoms' orbitals, made orthogonal by Löwdin's method, and our own script averages over energy, so counts and shares are approximate.", "A shell's centre is the mean energy of the middle 80% of its filled states, over all its element's atoms, and its marks are the means around their 10% and 90% points. Its count includes its share of the bonds, so a formally empty shell has one too.", "What a shell has below the lowest energy that is counted, as in the 2s bands of N, O and F, is left out, so its count can be short.", "Energies are from the valence-band top, and states are counted down to −12 eV. A shell may have gaps between its marks, so its centre is a mean and needn't be a level. Weight in a distant band can pull a mark far out, and the centre too.", "The shares of the highest filled and the lowest empty state are means over any states that are degenerate with them. Those within 0.3 eV can differ, since a flatter band nearby can outweigh that state.", "The rest of the states lies in shells that aren't named, such as most elements' outer s, or in no orbital, as between the atoms.", "The remaining notes are on the crystal's structure and ground state.", "In a crystal of molecules, the gap in r²SCAN+rVV10 was typically 35 to 45% narrower than by G₀W₀ in our tests."], "structure": {"cell": {"a": 7.109, "b": 7.416, "c": 12.391, "alpha": 76.54, "beta": 89.5, "gamma": 68.77}, "sites": [["C", "2i", 0.148, 0.5021, 0.1815], ["C", "2i", 0.1603, 0.343, 0.1357], ["C", "2i", 0.163, 0.4798, 0.2964], ["C", "2i", 0.1887, 0.1576, 0.2049], ["C", "2i", 0.1927, 0.2935, 0.3655], ["C", "2i", 0.2061, 0.1354, 0.3193], ["C", "2i", 0.2198, 0.2263, 0.4909], ["C", "2i", 0.2515, 0.9516, 0.408], ["C", "2i", 0.2586, 0.0059, 0.5144], ["C", "2i", 0.2868, 0.0771, 0.7584], ["C", "2i", 0.2947, 0.0702, 0.8712], ["C", "2i", 0.2928, 0.8711, 0.6144], ["C", "2i", 0.2988, 0.9055, 0.725], ["C", "2i", 0.3104, 0.8966, 0.9506], ["C", "2i", 0.3198, 0.7297, 0.8057], ["C", "2i", 0.322, 0.726, 0.9181], ["C", "2i", 0.3264, 0.6534, 0.6277], ["C", "2i", 0.334, 0.5636, 0.7532], ["H", "2i", 0.0845, 0.3067, 0.5286], ["H", "2i", 0.1249, 0.647, 0.1267], ["H", "2i", 0.1475, 0.3653, 0.046], ["H", "2i", 0.1569, 0.6047, 0.3294], ["H", "2i", 0.1975, 0.0312, 0.1726], ["H", "2i", 0.207, 0.6383, 0.58], ["H", "2i", 0.2073, 0.5147, 0.7736], ["H", "2i", 0.2743, 0.2134, 0.6983], ["H", "2i", 0.2888, 0.2011, 0.8979], ["H", "2i", 0.3161, 0.8945, 0.0383], ["H", "2i", 0.3341, 0.5911, 0.9798], ["H", "2i", 0.3454, 0.2565, 0.5234], ["H", "2i", 0.4661, 0.5774, 0.5925], ["H", "2i", 0.4733, 0.4334, 0.7833], ["O", "2i", 0.2836, 0.7846, 0.3933]], "relaxed_in": "r²SCAN+rVV10", "starting_structure": "a measured one from the Crystallography Open Database"}, "values": {"filled_shells": {"C 2p": {"electrons_per_atom": 2.8, "centre_eV": -4.72, "lower_mark_eV": -8.9, "upper_mark_eV": -1.2}, "H 1s": {"electrons_per_atom": 0.7, "centre_eV": -5.6, "lower_mark_eV": -9.7, "upper_mark_eV": -2.8}, "O 2p": {"electrons_per_atom": 4.6, "centre_eV": -3.13, "lower_mark_eV": -6.6, "upper_mark_eV": -0.4}}, "shares_within_0.3_eV_of_the_valence_band_top_percent": {"C 2p": 85, "H 1s": 8, "O 2p": 6, "the rest": 1}, "shares_within_0.3_eV_of_the_conduction_band_bottom_percent": {"C 2p": 79, "O 2p": 15, "H 1s": 3, "the rest": 3}, "shares_of_the_highest_filled_state_percent": {"C 2p": 86, "H 1s": 7, "O 2p": 6, "the rest": 1}, "shares_of_the_lowest_empty_state_percent": {"C 2p": 79, "O 2p": 14, "H 1s": 3, "the rest": 3}}, "ground_state": {"method": "r²SCAN+rVV10", "program": "our DFT code", "energy_above_hull_meV_per_atom": 163, "magnetic_order": "none"}, "run_times": {"this_property": ["Our DFT code, r²SCAN+rVV10 single point with density of states (66 atoms, 48 k-points, 405-point k-mesh for the density of states): 2.9 min on 16 vCPUs (AMD EPYC)."]}}